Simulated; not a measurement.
{"formula": "Ta4Nb3Au2", "space_group": "C2/m", "property": "electric field gradients and quadrupole couplings", "method": {"name": "r²SCAN", "program": "dft", "known_error": "These runs use's own PAW data, which differ from the ground state's."}, "notes": ["The gradients are for atoms at rest. Vzz is the tensor's principal value of largest size. A coupling is the size of eQVzz/h, for the isotope's tabulated quadrupole moment Q (Stone, IAEA, INDC(NDS)-0833, 2021). A site's number counts its element's sites in the structure's order.", "Spin–orbit coupling is left out, which can move the gradients at and beside Ta and Au. In our tests it moved some heavy elements' by next to nothing, and Bi's in Bi₂Se₃ by over half."], "caution": "Some of these results are doubtful; see the notes after them.", "values": {"sites": {"Ta1": {"Vzz_1e21_V_per_m2": 13.0, "asymmetry": 0.39, "isotope": "181Ta", "quadrupole_coupling_size_MHz": 998, "highest_NQR_line_MHz": 210}, "Ta2": {"Vzz_1e21_V_per_m2": 11.1, "asymmetry": 0.91, "isotope": "181Ta", "quadrupole_coupling_size_MHz": 848, "highest_NQR_line_MHz": 166}, "Nb1": {"Vzz_1e21_V_per_m2": 6.01, "asymmetry": 0.65, "isotope": "93Nb", "quadrupole_coupling_size_MHz": 46.5, "highest_NQR_line_MHz": 7.48}, "Nb2": {"Vzz_1e21_V_per_m2": 6.17, "asymmetry": 0.24, "isotope": "93Nb", "quadrupole_coupling_size_MHz": 47.7, "highest_NQR_line_MHz": 7.91}, "Au": {"Vzz_1e21_V_per_m2": 14.4, "asymmetry": 0.31, "Vzz_axis": "along b", "isotope": "197Au", "quadrupole_coupling_size_MHz": 191, "highest_NQR_line_MHz": 96.9}}}, "structure": {"cell": {"a": 10.1, "b": 3.479, "c": 9.545, "beta": 107.11}, "sites": [["Ta", "4i", 0.0059, 0, 0.6658], ["Ta", "4i", 0.3376, 0, 0.1054], ["Nb", "2a", 0, 0, 0], ["Nb", "4i", 0.3365, 0, 0.4488], ["Au", "4i", 0.3284, 0, 0.7718]], "relaxed_in": "r²SCAN", "starting_structure": "a calculated one from the Alexandria database"}, "ground_state": {"method": "r²SCAN", "program": "dft", "energy_above_hull_meV_per_atom": 91, "magnetic_order": "none"}, "notes_on_the_results": {"notes": ["By Löwdin's projections in the DFT code, Au's d orbitals hold 9.43 electrons, and dxy + dx²−y² − (dxz + dyz)/2 − dz² is −0.03, with z along the axis of Vzz. These counts move charge from anions to cations, so they compare only between sites with like neighbours, and to about 0.03 electron. A positive imbalance makes Vzz more positive, but uneven p orbitals, which aren't counted, often outweigh it.", "The gradient at Au is less sure than the known error says. Those of linear gold(I) were 11 to 38% too small, and those of square-planar gold(III) up to 1.9 mm/s off, most of all where the measured one is near zero.", "At Ta1, Ta2, Nb1 and Nb2, a coarser mesh of k-points may change the gradient by up to a quarter, or by 0.04 × 10²¹ V/m² where it is small.", "Where the asymmetry is near 1, Vzz's sign and axis say little."]}, "run_times": {"this_property": ["r²SCAN single point with electric field gradients (9 atoms, 2,880 k-points): 87 s on 16 vCPUs (Intel Xeon).", "r²SCAN single point with electric field gradients on a coarser k-mesh as a check (9 atoms, 1,152 k-points): 5.8 min on 4 vCPUs (Intel Xeon).", "r²SCAN single point (9 atoms, 588 k-points): 22 s on 16 vCPUs (Intel Xeon).", "Together these used 52 vCPU-minutes."]}}